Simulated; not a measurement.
{"formula": "Cs4Hf3Se14", "space_group": "C2/c", "property": "electric field gradients and quadrupole couplings", "method": {"name": "r²SCAN+rVV10", "program": "dft", "known_error": "In our tests on 74 crystals, 83 quadrupole couplings of various elements lay typically 10% from the measured ones, and within 25% four times in five, though small ones can be far off."}, "notes": ["The gradients are for atoms at rest. Vzz is the tensor's principal value of largest size. A coupling is the size of eQVzz/h, for the isotope's tabulated quadrupole moment Q (Stone, IAEA, INDC(NDS)-0833, 2021). A site's number counts its element's sites in the structure's order.", "Spin–orbit coupling is left out, which can move the gradients at and beside Hf. In our tests it moved some heavy elements' by next to nothing, and Bi's in Bi₂Se₃ by over half.", "The remaining notes are on the crystal's structure and ground state.", "The gap in r²SCAN+rVV10 is typically 20 to 30% too narrow, by our tests."], "caution": "Some of these results are doubtful; see the notes after them.", "values": {"sites": {"Cs1": {"Vzz_1e21_V_per_m2": 7.09, "asymmetry": 0.28, "Vzz_axis": "towards a neighbouring Se", "isotope": "133Cs", "quadrupole_coupling_size_MHz": 0.588, "highest_NQR_line_MHz": 0.125}, "Cs2": {"Vzz_1e21_V_per_m2": -3.09, "asymmetry": 0.87, "Vzz_axis": "towards a neighbouring Se", "isotope": "133Cs", "quadrupole_coupling_size_MHz": 0.257, "highest_NQR_line_MHz": 0.05}, "Hf1": {"Vzz_1e21_V_per_m2": -18.1, "asymmetry": 0.57, "isotope": "177Hf", "quadrupole_coupling_size_MHz": 1476, "highest_NQR_line_MHz": 305}, "Hf2": {"Vzz_1e21_V_per_m2": -6.05, "asymmetry": 0.18, "isotope": "177Hf", "quadrupole_coupling_size_MHz": 493, "highest_NQR_line_MHz": 105}, "Se1": {"Vzz_1e21_V_per_m2": 39.6, "asymmetry": 0.46}, "Se2": {"Vzz_1e21_V_per_m2": 54.0, "asymmetry": 0.11}, "Se3": {"Vzz_1e21_V_per_m2": 48.5, "asymmetry": 0.15}, "Se4": {"Vzz_1e21_V_per_m2": 55.7, "asymmetry": 0.18}, "Se5": {"Vzz_1e21_V_per_m2": 43.0, "asymmetry": 0.39}, "Se6": {"Vzz_1e21_V_per_m2": 55.0, "asymmetry": 0.24}, "Se7": {"Vzz_1e21_V_per_m2": 7.72, "asymmetry": 0.61}}}, "structure": {"cell": {"a": 22.547, "b": 8.845, "c": 14.328, "beta": 111.35}, "sites": [["Cs", "8f", 0.0615, 0.249, 0.1536], ["Cs", "8f", 0.2036, 0.322, 0.6098], ["Hf", "4e", 0, 0.7424, 0.25], ["Hf", "8f", 0.1677, 0.2528, 0.9145], ["Se", "8f", 0.0404, 0.3373, 0.6013], ["Se", "8f", 0.0634, 0.0919, 0.922], ["Se", "8f", 0.0804, 0.4816, 0.8692], ["Se", "8f", 0.1018, 0.1452, 0.7179], ["Se", "8f", 0.1472, 0.0501, 0.3962], ["Se", "8f", 0.1759, 0.4834, 0.3362], ["Se", "8f", 0.2184, 0.7177, 0.6041]], "relaxed_in": "r²SCAN+rVV10", "starting_structure": "a measured one from the Crystallography Open Database"}, "ground_state": {"method": "r²SCAN+rVV10", "program": "dft", "energy_above_hull_meV_per_atom": 0, "magnetic_order": "none"}, "notes_on_the_results": {"notes": ["Where the asymmetry is near 1, Vzz's sign and axis say little."]}, "run_times": {"this_property": ["r²SCAN+rVV10 single point with electric field gradients (42 atoms, 36 k-points): 1.7 min on 16 vCPUs (Intel Xeon)."]}}